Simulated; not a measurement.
{"formula": "ErBi2O4Cl", "space_group": "P4/mmm", "property": "point defect", "of": {"defect": "Cl vacancy"}, "method": {"name": "HSE06 supercell at one k-point, with the atoms held where r²SCAN left them after a search in PBEsol, and corrected for its size", "program": "VASP 6.6.1, with our DFT code for the band gap and the permittivities, and pydefect 0.10.1 for the correction", "known_error": "Seven anion vacancies' levels were 0.5 eV from measured ones on average."}, "notes": ["Charges from +1 to −1 were calculated, in a supercell of 64 atoms whose images lie 10.9 Å apart. There, at one mean-value k-point, away from Γ, VASP relaxed five defect structures with PBEsol, and then, with r²SCAN, the best at each charge that the defect held. A relaxation stops, often at its first step in the second functional, once it is predicted to gain under 4 meV more in the first or 8 meV in the second, and that gain is counted. One that runs out of steps may have up to 50 meV left. The size correction (after Kumagai and Oba) uses a static permittivity of 17 to 27 by axis.", "A shallow level's depth isn't the hybrid's own, since the model takes its mass and permittivity from the study in r²SCAN. In such a compound of Bi, HSE06's gap may be too wide as well as too narrow, and the levels' depths err with it.", "The remaining notes are on the crystal's structure and ground state.", "Er is calculated as trivalent, with its 4f electrons held in the core, so their moment and levels are left out. Its PAW file is pslibrary's, regenerated with an added f projector that was set by agreement with VASP.", "The gap in r²SCAN is typically 20 to 30% too narrow, by our tests.", "With spin–orbit coupling a gap in r²SCAN is usually too narrow, so it needn't be nearer the real one than the gap without.", "The ground state's values with spin–orbit coupling are our DFT code's without it, plus the changes that VASP finds in r²SCAN, since our DFT code can't add it with our PAW files that hold 4f electrons in the core."], "caution": "Some of these results are doubtful; see the notes after them.", "structure": {"cell": {"a": 3.84, "c": 8.956}, "sites": [["Er", "1a", 0, 0, 0], ["Bi", "2h", 0.5, 0.5, 0.2761], ["O", "4i", 0, 0.5, 0.1513], ["Cl", "1b", 0, 0, 0.5]], "relaxed_in": "r²SCAN", "starting_structure": "a measured one from the Crystallography Open Database"}, "values": {"host_band_gap_eV": 2.45, "stable_charges": [1, 0], "transition_levels": [{"charges": "+1/0", "above_valence_band_eV": 2.45, "below_conduction_band_eV": 0.0, "kind": "shallow donor"}]}, "ground_state": {"method": "r²SCAN", "program": "our DFT code", "energy_above_hull_meV_per_atom": 0, "magnetic_order_without_4f_moments": "none"}, "notes_on_the_results": {"notes": ["VASP then ran HSE06 on two of the defect's structures and on the perfect cell, with the atoms held. Those are the states that were stable in r²SCAN or might become so, and the hybrid hasn't tested any other charge. The valence-band top is the perfect cell's highest level, moved by r²SCAN's step from its k-point to the true top, and the gap of 2.4 eV is HSE06's by our DFT code. These values leave out spin–orbit coupling, which narrows the ground state's gap by 0.16 eV. The 4f electrons of Er are held in the core, so any band edge, level or trapping that they would bring is left out.", "As the Fermi level rises through the gap, the defect's charge goes from +1 to 0. (+1/0) is shallow: no deeper state of its electron was found, and a hydrogen-like model with a calculated band mass of 0.28 free-electron masses binds it by under 0.01 eV. No negative state was found to be stable in the gap.", "Counting from the valence-band top, the study from r²SCAN's energies, in the same gap, has (+1/0) shallow, under 0.01 eV from the conduction-band bottom by a hydrogen-like model.", "At a charge of +1, its 8 nearest Bi (at first 3.38 Å away) move about 0.05 Å outwards, its 8 nearest O (at first 3.67 Å away) move by under 0.05 Å on average, and its 4 nearest Cl (at first 3.84 Å away) move about 0.05 Å inwards.", "In HSE06 some of the charge is in a band at a charge of 0, so that state is left out.", "These further numbers aren't settled. A state at a charge of 0 isn't counted, since some of the charge is in a band. If it is counted, then by HSE06's own states, at +1 and 0, (+1/0) lies 0.30 eV inside the conduction band. The energy of so spread an electron depends on the cell. At its one k-point, the perfect crystal's lowest empty level lies 0.75 eV above the conduction-band bottom, and the electron gains up to 0.12 eV by exchange with itself.", "The remaining notes are on the crystal's structure and ground state.", "The ground state's band edges weren't searched for again with spin–orbit coupling, so its gap with that may be too wide."]}, "run_times": {"this_property": ["Our DFT code, r²SCAN single point, 2 runs (8 atoms): 7 s (72 k-points) and 8 s (294 k-points) on 4 vCPUs (AMD EPYC).", "Our DFT code, HSE06 single point with band energies (8 atoms, 72 k-points, bands at 2 k-points): 31 s on 16 vCPUs (AMD EPYC).", "Our DFT code, r²SCAN single point with band energies (8 atoms, 128 k-points, bands at 4 k-points): 10 s on 4 vCPUs (AMD EPYC).", "Our DFT code, r²SCAN DFPT Γ-point phonons, permittivity and Born charges with their ground state (8 atoms, 100 k-points, 400-point k-mesh for the field's response in a reduced basis, 1,176-point k-mesh for the sum of the electric susceptibility): 99 s on 16 vCPUs (AMD EPYC).", "pydefect, finite-size charge corrections, 5 runs: 2 to 3 s each on 4 vCPUs (AMD EPYC), summing to 12 s.", "Its runs, timed or not, include those on the perfect crystal, and the semilocal search for the defect's structures."]}}